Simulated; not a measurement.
{"title": "First ligand exchange, on amorphous InGaZnO₄ with 6.9 OH per nm²: SiMe₂(NMe₂)₂ binds at O–H and loses NMe₂ as HNMe₂", "sort": "first ligand exchange", "process": "Steps of this sort occur in an inhibitor's adsorption for area-selective deposition. These molecules and this surface are one of many combinations that were calculated for comparison, and need not be a working process.", "equation": "O–H* + SiMe₂(NMe₂)₂ → O–SiMe₂(NMe₂)* + HNMe₂", "notation": "A star marks what is bound to the surface. Me is methyl and NMe₂ is dimethylamido.", "surface": "amorphous InGaZnO₄ with 6.9 OH per nm²", "molecules": ["SiMe₂(NMe₂)₂, bis(dimethylamino)dimethylsilane", "HNMe₂, dimethylamine"], "series": [{"series": "on several surfaces: SiMe₂(NMe₂)₂ binds at X–H and loses NMe₂ as HNMe₂", "what_changes": "the surface", "here": "amorphous InGaZnO₄ with 6.9 OH per nm²"}, {"series": "on amorphous InGaZnO₄ with 6.9 OH per nm²: a precursor of Si binds at O–H and loses NMe₂ as HNMe₂", "what_changes": "the rest of the precursor", "here": "SiMe₂(NMe₂)₂"}, {"series": "on amorphous InGaZnO₄ with 6.9 OH per nm²: SiMe₂(NMe₂)₂ loses one NMe₂ after another, the first as it arrives from the gas", "what_changes": "the number of ligands already lost", "here": 0}], "method": {"slab": "The slab was cut from a glass that the learned potential PET-MAD-S 1.6 quenched from the melt, and that r²SCAN+rVV10 relaxed to zero stress. Its lower part is held, and carries three split water molecules. That potential placed the water, and annealed the slab, and r²SCAN+rVV10 then chose among several forms. This is one patch of 1.2 nm² of one glass, whose sites differ from each other and from other patches'. For this record DFT relaxed all but the 49 held atoms of the slab's 105 (Ga₁₂In₁₂Zn₁₂H₁₄O₅₅), in a periodic cell of 10.83 by 10.76 Å at 88° (1.16 nm²) that is 30 Å high. Any DFT that went into making the slab beforehand, as for its lattice constants, was done in our DFT code, another plane-wave PAW code.", "dft": "Plane-wave PAW DFT in VASP 6.6.1, with a cutoff of 500 eV, the Γ point alone, Gaussian smearing of 0.01 eV and a dipole correction. Each gas is one molecule in a box, at the same cutoff. The PAW datasets are VASP's C_GW_new, Ga_d, H_GW, In_d, N_GW_new, O_GW_new, Si and Zn_GW, whose projectors are applied in real space on slabs. Structures were converged on r²SCAN+rVV10's own forces, to 0.03 eV/Å unless a doubt says otherwise, by our optimiser, in which a learned potential only chooses the next point. Each energy is then a single point from a fresh start, with its total moment held at a whole number. Where a closed shell on a slab had orbitals that polarise easily, or a narrow gap, a start with opposed moments was tried too, and a triplet if that won, if the gap was narrow or, in r²SCAN+rVV10, if one atom had filled and empty levels close together. A molecule with a small gap was tried at other total moments. Other methods began from r²SCAN+rVV10's moments, and on a slab kept an open shell's total. The lowest state is given, and that search can miss a lower one. The values in HSE06-D3(BJ), rev-vdW-DF2 and RPBE are such single points on r²SCAN+rVV10's structures, and not those methods' own minima or saddles. RPBE has no dispersion term, so can put a state that dispersion binds, as it does a large adsorbed molecule, far too high. Short launches in RPBE start each run, seed its spins, and print the charges of r²SCAN+rVV10's orbitals, which they then hold still. Their energies and forces, of which VASP can warn, aren't used.", "search": "Paths were searched with the potential PET-MAD (PET-MAD-S 1.6, learned from r²SCAN without spin), with D3(BJ) added. From 22 choices of reacting atoms it relaxed 206 poses with the bonds half made, tried to climb from 32 of them to saddles, and drove the bonds from 20 other starts, and found 43 paths, repeats included. The choices were of these sorts: at an OH bonded to one Ga, with that group's own hydrogen; at an OH bonded to two Zn, with that group's own hydrogen; at an OH bonded to one Ga and one In, with that group's own hydrogen; at an OH bonded to one Ga, with the proton of a neighbour, an OH bonded to one Ga; at an OH bonded to two Zn, with the proton of a neighbour, an OH bonded to one In and one Zn; at an OH bonded to one Ga, with the proton of a neighbour, an OH bonded to two Zn; at an OH bonded to one Ga and one In, with the proton of a neighbour, an OH bonded to one Ga and one In. A second learned potential made 192 further searches for saddles and relaxed 200 poses of the adsorbed gas. 7 of the lowest paths were then tried in DFT. The record gives one that runs downhill from the gas if there is one, and otherwise the lowest, preferring those without side reactions. Each saddle has a negative curvature in DFT, and was followed down on both sides. A lower path, or another reaction altogether, may exist. Any barrier between the gas and the path's start wasn't searched for in DFT.", "zero_point_terms": "They are harmonic, from the vibrations of 11 atoms at and around the reacting bonds, with all the others held. Each is for r²SCAN+rVV10's own states, and needn't suit a method whose value is between others. None is given for a value whose free molecule isn't wholly among those atoms. DFT's are from central differences of 0.03 Å, which soften the turning of an X–H, so that a free H₂'s or HF's reads up to about 200i cm⁻¹. "}, "known_errors": ["This sort of step missed our check against measurements. Against 4 measured apparent activation energies, of silanes with silica's OH and of water with Al–CH₃, with zero-point terms added, r²SCAN+rVV10 was off by 0.27 eV on average (31% of their mean size), and too low in 2. On the same structures the error was 0.26 eV (30%) in HSE06-D3(BJ), 0.28 eV (33%) in rev-vdW-DF2, 0.48 eV (56%) in RPBE. Of 5 differences over 0.3 eV between those cases, r²SCAN+rVV10 had the right sign in 3, and was off by 0.45 eV (55%) on average. One reference was measured in supercritical CO₂, and one is our slope through two measured rates. No barrier of a metal precursor, or on a nitride, was checked. As a rough test of energies, one molecule's ligand exchanges in r²SCAN+rVV10 released this share of a whole cycle's measured heat, which includes the film's condensation: 72% for Al₂O₃. These checks, and any counts of repeated searches, are from calculations in our DFT code, another code. On our DFT code's structures for 81 cases, VASP's barriers and energies differed from that code's by a mean 0.016 eV in r²SCAN+rVV10 (1.4% of their mean size), by 0.009 eV or less in HSE06-D3(BJ) and RPBE (under 1%), and by 0.031 eV in rev-vdW-DF2 (3%). In the 38 quickest of 64 cases that were repeated whole, r²SCAN+rVV10's values differed by a median 0.013 eV (1%). But three of those searches ended with another path or site, and had values up to fourfold, or 1.5 eV, apart.", "In 97 random steps of this kind, searched with one potential, a second search with twice the tries found a path more than 0.1 eV lower, or one with no barrier, in 16, where barriers averaged 0.9 eV. Three slower ones hadn't ended, and neither search can find a mechanism that wasn't among its routes.", "In our DFT code, a finer k-mesh moved barriers and reaction energies by under 0.01 eV on average (under 1%), and by 0.17 eV at most.", "Energies are electronic ones, extrapolated to no smearing, with no zero-point, thermal or entropy terms and no spin–orbit coupling. They hold for this slab and coverage, and the slab's size wasn't varied for this case."], "doubts": ["Some of these results are doubtful; see the notes after them."], "reacting_bonds": {"site_and_mechanism": "at an OH bonded to one Ga and one In, with that group's own hydrogen", "bonds_to_form": ["H96–N125", "Si106–O82"], "bonds_to_break": ["O82–H96"], "bonds_free_to_break_or_stay": ["Si106–N125"]}, "outcome": "Two saddles were found on the path.", "values": [{"quantity": "barrier", "definition": "The energy of saddle 2 less that of the adsorbed complex. It's the path's largest rise from a minimum to a later saddle. The path itself starts 0.31 eV above the latter, and no barrier between those two was calculated.", "eV": {"r²SCAN+rVV10": 0.88, "HSE06-D3(BJ)": 1.06, "rev-vdW-DF2": 0.95, "RPBE": 1.32}}, {"quantity": "saddle's energy from the gas", "definition": "The energy of saddle 2 less that of the reactants apart. It's negative where the saddle lies below the gas's level.", "eV": {"r²SCAN+rVV10": -0.45, "HSE06-D3(BJ)": -0.34, "rev-vdW-DF2": -0.31, "RPBE": 1.42}, "agreement": "The slab's 3 methods with dispersion agree on the sign, and span 0.14 eV, or 31% of r²SCAN+rVV10's value. RPBE, without dispersion, has the opposite sign to r²SCAN+rVV10."}, {"quantity": "reverse barrier", "definition": "The energy of saddle 2 less that of the path's end. It's the largest such rise on the way back from the path's end.", "eV": {"r²SCAN+rVV10": 1.26, "HSE06-D3(BJ)": 1.41, "rev-vdW-DF2": 1.17, "RPBE": 1.52}}, {"quantity": "largest rise", "definition": "Each method's own largest rise from one state to a later one, between the reactants and the products, among the states that it calculated. In r²SCAN+rVV10 it's from the adsorbed complex to saddle 2.", "eV": {"r²SCAN+rVV10": 0.88, "HSE06-D3(BJ)": 1.06, "rev-vdW-DF2": 0.95, "RPBE": 1.42}}, {"quantity": "adsorption energy", "definition": "The energy of the adsorbed complex less that of the reactants apart. It's negative where the gas binds. The value includes a change of the surface's own, in which Zn62–O80 and Zn75–O100 parted. Places near the reacting sites were searched, and DFT also began from the lowest pose of a separate search over the whole face.", "eV": {"r²SCAN+rVV10": -1.32, "HSE06-D3(BJ)": -1.4, "rev-vdW-DF2": -1.26, "RPBE": 0.09}, "agreement": "The slab's 3 methods with dispersion agree on the sign, and span 0.14 eV, or 11% of r²SCAN+rVV10's value. RPBE, without dispersion, has the opposite sign to r²SCAN+rVV10."}, {"quantity": "reaction energy", "definition": "The energy of the products apart less that of the reactants apart. It's negative where the step releases energy. The surface after was relaxed from this path's end, and may not be in its lowest form.", "eV": {"r²SCAN+rVV10": -1.12, "HSE06-D3(BJ)": -1.15, "rev-vdW-DF2": -0.97, "RPBE": -0.32}, "agreement": "The slab's 3 methods with dispersion agree on the sign, and span 0.18 eV, or 16% of r²SCAN+rVV10's value. RPBE, without dispersion, has the same sign as r²SCAN+rVV10."}, {"quantity": "reaction energy to the lowest product found", "definition": "The same equation's energy, to the lowest product of a separate search over sites and conformers, which a learned potential proposed and DFT relaxed. No path to that product was calculated. This case's series take this value. Its route or site, before it relaxed: at an OH bonded to one Ga, with that group's own hydrogen. In it O66 is bonded to Si106 and Ga81; Si106 is bonded to O66, N125, C107 and C111.", "eV": {"r²SCAN+rVV10": -1.44, "HSE06-D3(BJ)": -1.48, "rev-vdW-DF2": -1.31, "RPBE": -0.55}, "agreement": "The slab's 3 methods with dispersion agree on the sign, and span 0.17 eV, or 12% of r²SCAN+rVV10's value. RPBE, without dispersion, has the same sign as r²SCAN+rVV10."}, {"quantity": "reaction energy before anything leaves", "definition": "The energy of the path's end less that of the reactants apart.", "eV": {"r²SCAN+rVV10": -1.71, "HSE06-D3(BJ)": -1.75, "rev-vdW-DF2": -1.48, "RPBE": -0.1}, "agreement": "The slab's 3 methods with dispersion agree on the sign, and span 0.27 eV, or 16% of r²SCAN+rVV10's value. RPBE, without dispersion, has the same sign as r²SCAN+rVV10."}, {"quantity": "desorption energy of what leaves", "definition": "The energy of the products apart less that of the path's end. It includes the surface's relaxation afterwards, and no barrier to it was searched for.", "eV": {"r²SCAN+rVV10": 0.59, "HSE06-D3(BJ)": 0.6, "rev-vdW-DF2": 0.51, "RPBE": -0.22}, "agreement": "The slab's 3 methods with dispersion agree on the sign, and span 0.09 eV, or 15% of r²SCAN+rVV10's value. RPBE, without dispersion, has the opposite sign to r²SCAN+rVV10."}], "notes": ["Where two minima follow each other on the path, the saddle between them wasn't located. They can differ in conformation or in bonding.", "No rate is given, since the barrier or the vibrations that were calculated don't support one.", "HSE06-D3(BJ)'s exact exchange is on VASP's coarser grid (PRECFOCK = Fast). "], "states": {"about": "All of these are r²SCAN+rVV10's, unless a key names another method. An atom's number is its place in the cell, and a bonded neighbour is any atom within about 1.3 times the sum of the covalent radii, which at a saddle can be a mere contact. Energies count from the surface before the step, with any arriving gas far away. An imaginary wavenumber is from DFT's curvature along a direction that the optimiser's model gave, so its size is roughly a lower limit. Stiff vibrations are the harmonic ones above 1300 cm⁻¹, of the atoms around the reacting bonds alone. A slab's gap and edges are those of the whole thin slab at its k-points, surface states and underside included, so they aren't the material's own. Where a molecule has no bound empty level, its LUMO is a state of its box. The dipole is the whole cell's, and is positive where its positive end is on top. Bader's charges are from VASP's smooth valence density, in basins that critic2 found, and in tests lay up to 0.23 e from those of our DFT code (about 6% of Si's, and 10% of H's). ", "in_order": [{"state": "the surface before the step", "is": "a minimum", "lengths_Å": {"O82–H96": 0.96}, "stiff_vibrations_per_cm": [3811], "bonded_neighbours_Å": {"O82": "H96 0.96, Ga84 1.95, In63 2.11", "H96": "O82 0.96"}, "bader_charges_e": {"O82": -1.3, "H96": 0.66}, "gap_eV": {"r²SCAN+rVV10": 1.87, "HSE06-D3(BJ)": 3.0}, "band_edges_from_the_vacuum_eV": {"r²SCAN+rVV10": {"highest_filled": -5.87, "lowest_empty": -4.0}, "HSE06-D3(BJ)": {"highest_filled": -6.69, "lowest_empty": -3.68}}, "dipole_e_Å": -0.35}, {"state": "the arriving gas", "is": "a molecule of SiC₆H₁₈N₂", "lengths_Å": {"Si106–N125": 1.72}, "bonded_neighbours_Å": {"Si106": "N125 1.72, N116 1.72, C107 1.87, C111 1.87", "N125": "C124 1.45, C126 1.45, Si106 1.72"}, "bader_charges_e": {"Si106": 2.94, "N125": -1.56}, "homo_lumo_gap_eV": {"r²SCAN+rVV10": 4.69, "HSE06-D3(BJ)": 5.07}}, {"state": "the adsorbed complex", "is": "a minimum off the path, the lowest that was found with the gas whole, which may lie at another site", "energy_eV": -1.32, "lengths_Å": {"Si106–N125": 1.81, "N125–Zn62": 2.13, "N116–H95": 1.72}, "stiff_vibrations_per_cm": [3817], "bonded_neighbours_Å": {"Zn62": "O74 1.91, O94 1.94, O71 1.98, N125 2.13", "H95": "O94 0.99", "Si106": "N116 1.75, N125 1.81, C107 1.85, C111 1.86", "N116": "C117 1.47, C115 1.47, Si106 1.75", "N125": "C124 1.49, C126 1.49, Si106 1.81, Zn62 2.13"}, "bader_charges_e": {"Zn62": 1.27, "H95": 0.65, "Si106": 2.91, "N116": -1.53, "N125": -1.44, "sum over the atoms from the gas": 0.18}, "gap_eV": {"r²SCAN+rVV10": 2.05, "HSE06-D3(BJ)": 3.04}, "dipole_e_Å": -0.09, "other_bonds_since_the_reactants": "Zn62–N125 formed, and Zn62–O80 and Zn75–O100 parted"}, {"state": "the path's start", "is": "a minimum", "energy_eV": -1.01, "lengths_Å": {"H96–N125": 1.6, "Si106–O82": 3.48, "O82–H96": 1.03, "Si106–N125": 1.78}}, {"state": "saddle 1", "is": "a saddle", "energy_eV": -0.65, "lengths_Å": {"H96–N125": 1.05, "Si106–O82": 3.29, "O82–H96": 1.95, "Si106–N125": 1.88}, "angles_deg": {"O82–H96–N125": 131, "Si106–N125–H96": 104, "H96–O82–Si106": 45, "N125–Si106–O82": 57}, "stiff_vibrations_per_cm": [1424, 3061], "bonded_neighbours_Å": {"O82": "Ga84 1.86, In63 2.03", "H96": "N125 1.05", "Si106": "N116 1.70, N125 1.88, C111 1.85, C107 1.86", "N125": "H96 1.05, C126 1.49, C124 1.49, Si106 1.88"}, "bader_charges_e": {"O82": -1.26, "H96": 0.57, "Si106": 2.92, "N125": -1.44}, "gap_eV": {"r²SCAN+rVV10": 1.87, "HSE06-D3(BJ)": 3.01}, "dipole_e_Å": 0.56}, {"state": "intermediate 1", "is": "a minimum", "energy_eV": -0.7, "lengths_Å": {"H96–N125": 1.08, "Si106–O82": 3.47, "O82–H96": 2.59, "Si106–N125": 1.87}}, {"state": "saddle 2", "is": "a saddle", "energy_eV": -0.45, "lengths_Å": {"H96–N125": 1.04, "Si106–O82": 2.16, "O82–H96": 2.28, "Si106–N125": 1.94}, "angles_deg": {"O82–H96–N125": 93, "Si106–N125–H96": 100, "H96–O82–Si106": 64, "N125–Si106–O82": 77}, "stiff_vibrations_per_cm": [1375, 1457, 2998], "bonded_neighbours_Å": {"O82": "Ga84 1.89, In63 2.07, Si106 2.16", "H96": "N125 1.04", "Si106": "N116 1.73, N125 1.94, C111 1.88, C107 1.91, O82 2.16", "N125": "H96 1.04, C124 1.48, C126 1.49, Si106 1.94"}, "bader_charges_e": {"O82": -1.3, "H96": 0.53, "Si106": 2.93, "N125": -1.39}, "gap_eV": {"r²SCAN+rVV10": 1.32, "HSE06-D3(BJ)": 2.29}, "dipole_e_Å": -0.05}, {"state": "intermediate 2", "is": "a minimum", "energy_eV": -0.45, "lengths_Å": {"H96–N125": 1.03, "Si106–O82": 1.94, "O82–H96": 2.29, "Si106–N125": 2.0}}, {"state": "the path's end", "is": "a minimum", "energy_eV": -1.71, "lengths_Å": {"H96–N125": 1.02, "Si106–O82": 1.68, "O82–H96": 4.59, "Si106–N125": 4.9}, "stiff_vibrations_per_cm": [1525, 3428], "bonded_neighbours_Å": {"O82": "Si106 1.68, Ga84 1.95, In63 2.11", "H96": "N125 1.02", "Si106": "O82 1.68, N116 1.72, C107 1.85, C111 1.87", "N125": "H96 1.02, C126 1.45, C124 1.45"}, "bader_charges_e": {"O82": -1.46, "H96": 0.47, "Si106": 2.97, "N125": -1.19}, "gap_eV": {"r²SCAN+rVV10": 1.15, "HSE06-D3(BJ)": 2.15}, "dipole_e_Å": -0.4}, {"state": "the surface after the step", "is": "a minimum", "lengths_Å": {"Si106–O82": 1.68}, "bonded_neighbours_Å": {"O82": "Si106 1.68, Ga84 1.95, In63 2.11", "Si106": "O82 1.68, N116 1.72, C107 1.85, C111 1.87"}, "bader_charges_e": {"O82": -1.46, "Si106": 2.97}, "gap_eV": {"r²SCAN+rVV10": 1.35, "HSE06-D3(BJ)": 2.33}, "band_edges_from_the_vacuum_eV": {"r²SCAN+rVV10": {"highest_filled": -5.27, "lowest_empty": -3.92}, "HSE06-D3(BJ)": {"highest_filled": -5.95, "lowest_empty": -3.62}}, "dipole_e_Å": -0.3}, {"state": "the leaving gas", "is": "a molecule of C₂H₇N", "lengths_Å": {"H96–N125": 1.01}, "stiff_vibrations_per_cm": [1473, 3494], "bonded_neighbours_Å": {"H96": "N125 1.01", "N125": "H96 1.01, C126 1.45, C124 1.45"}, "bader_charges_e": {"H96": 0.4, "N125": -1.14}, "homo_lumo_gap_eV": {"r²SCAN+rVV10": 5.13, "HSE06-D3(BJ)": 5.61}}]}, "structures": {"about": "Positions in Å of the reacting groups and the atoms that hold them, with the vacuum along +z. The slab is periodic in its plane, so two bonded atoms may be printed a cell apart. The minima and saddles are r²SCAN+rVV10's.", "the path's start": "In63 1.51 2.55 16.12; O82 0.99 4.25 17.17; Ga84 0.22 5.34 15.80; H96 0.84 4.39 18.18; Si106 2.23 5.26 20.26; C107 2.00 5.97 21.98; H108 1.63 5.19 22.66; H109 2.95 6.34 22.37; H110 1.28 6.79 22.01; C111 3.48 3.89 20.25; H112 4.49 4.29 20.37; H113 3.47 3.31 19.32; H114 3.30 3.19 21.07; C115 2.10 7.81 19.12; N116 2.74 6.51 19.20; C117 3.61 6.26 18.07; H118 1.41 7.88 18.27; H119 1.52 8.01 20.03; H120 2.85 8.60 19.02; H121 3.05 6.14 17.12; H122 4.24 5.38 18.23; H123 4.30 7.11 17.93; C124 -0.50 5.41 19.93; N125 0.68 4.54 19.76; C126 0.38 3.18 20.20; H127 -0.29 6.40 19.54; H128 -0.80 5.48 20.99; H129 -1.34 5.01 19.36; H130 1.21 2.51 19.97; H131 -0.51 2.81 19.66; H132 0.17 3.11 21.28", "saddle 1": "In63 1.46 2.58 16.18; O82 0.96 4.25 17.22; Ga84 0.27 5.26 15.82; H96 0.12 5.49 18.47; Si106 1.82 5.60 20.10; C107 1.64 6.19 21.86; H108 0.92 5.58 22.42; H109 2.61 6.10 22.35; H110 1.32 7.23 21.94; C111 2.56 3.91 20.02; H112 3.62 3.96 20.31; H113 2.49 3.50 19.02; H114 2.07 3.22 20.71; C115 2.30 8.13 19.08; N116 2.66 6.72 19.15; C117 3.55 6.31 18.06; H118 1.66 8.35 18.21; H119 1.76 8.44 19.98; H120 3.20 8.75 19.00; H121 3.02 6.26 17.10; H122 4.00 5.34 18.28; H123 4.37 7.04 17.97; C124 -0.81 6.61 19.93; N125 0.04 5.46 19.52; C126 -0.62 4.17 19.84; H127 -0.35 7.54 19.60; H128 -0.93 6.60 21.01; H129 -1.79 6.51 19.45; H130 -0.08 3.38 19.34; H131 -1.65 4.21 19.47; H132 -0.63 4.02 20.92", "saddle 2": "In63 1.49 2.59 16.17; O82 0.98 4.27 17.26; Ga84 0.26 5.29 15.83; H96 -0.68 5.53 18.21; Si106 1.25 4.76 19.34; C107 1.16 5.08 21.23; H108 0.54 4.33 21.74; H109 2.18 4.96 21.60; H110 0.81 6.06 21.56; C111 2.01 3.05 19.42; H112 2.41 2.85 20.41; H113 2.81 2.90 18.69; H114 1.26 2.27 19.22; C115 1.86 7.47 19.13; N116 2.24 6.10 18.86; C117 3.35 5.99 17.94; H118 1.47 7.98 18.23; H119 1.09 7.53 19.89; H120 2.73 8.05 19.49; H121 3.07 6.06 16.88; H122 3.91 5.06 18.12; H123 4.07 6.80 18.14; C124 -1.42 5.80 20.06; N125 -0.67 4.97 19.09; C126 -1.40 3.69 18.87; H127 -0.93 6.76 20.17; H128 -1.47 5.30 21.03; H129 -2.43 5.95 19.66; H130 -0.94 3.15 18.04; H131 -2.44 3.91 18.64; H132 -1.35 3.09 19.78", "the path's end": "In63 1.49 2.58 16.13; O82 0.84 4.23 17.26; Ga84 0.19 5.34 15.80; H96 -3.54 4.33 18.63; Si106 1.23 4.73 18.82; C107 -0.30 5.09 19.79; H108 -0.94 4.20 19.87; H109 -0.06 5.41 20.81; H110 -0.90 5.87 19.31; C111 2.15 3.26 19.53; H112 2.48 3.47 20.55; H113 3.02 2.96 18.95; H114 1.48 2.39 19.57; C115 1.78 7.47 18.92; N116 2.26 6.10 18.80; C117 3.61 6.03 18.27; H118 1.74 7.99 17.95; H119 0.77 7.49 19.33; H120 2.44 8.05 19.58; H121 3.67 6.29 17.19; H122 4.04 5.04 18.43; H123 4.27 6.74 18.79; C124 -4.82 2.93 19.34; N125 -3.48 3.42 19.08; C126 -2.72 2.50 18.27; H127 -5.38 3.68 19.91; H128 -4.78 2.02 19.96; H129 -5.39 2.69 18.43; H130 -1.76 2.95 17.98; H131 -3.25 2.17 17.36; H132 -2.49 1.59 18.85"}, "notes_on_the_results": {"doubts": ["Another proposed path, which might be lower, came to nothing in DFT. It reacted in another way first.", "In the adsorbed complex, from which the barrier counts, the gas is bonded to Zn62 and not to the reacting site. It binds there by 1.32 eV in r²SCAN+rVV10, so much of that value may be its release, and not the reaction's own barrier."]}, "run_times": ["search for the step's paths with the learned potential PET-MAD and D3(BJ) (132 atoms): 6,002 s on 16 vCPUs (AMD EPYC).", "first guesses at the step's saddles with the learned potential PET-MAD and D3(BJ) (132 atoms): 558 s on 16 vCPUs (Intel Xeon).", "searches for saddles and their ends with a learned potential, and not DFT, 3 runs (132 atoms): 47 to 135 s each on one shared H100.", "turning groups about their bonds, with no energies: 3 s on 4 vCPUs (AMD EPYC).", "relaxations with a learned potential, and not DFT, 2 runs (122 to 132 atoms): 33 to 39 s each on one shared H100.", "checks of the proposed structures with the learned potential PET-MAD and D3(BJ), 2 runs (132 atoms): 90 to 565 s each on 8 vCPUs (AMD EPYC).", "r²SCAN+rVV10 relaxation in VASP, with the learned potential PET-MAD choosing the steps, 11 runs (105 to 132 atoms): 792 to 3,370 s each on 32 vCPUs (AMD EPYC, Intel Xeon).", "r²SCAN+rVV10 single point in VASP, after a rough start in RPBE, 17 runs (105 to 132 atoms): 516 to 1,027 s each on 32 vCPUs (AMD EPYC, Intel Xeon).", "r²SCAN+rVV10 relaxation of a molecule in VASP, with the learned potential PET-MAD choosing the steps, 3 runs (10 to 27 atoms): 133 to 2,303 s each on 8 vCPUs (AMD EPYC, Intel Xeon).", "r²SCAN+rVV10 single point of a molecule in VASP, after a rough start in RPBE, 3 runs (10 to 27 atoms): 104 to 254 s each on 8 vCPUs (AMD EPYC, Intel Xeon).", "r²SCAN+rVV10 search for saddles and their ends in VASP, with the learned potential PET-MAD choosing the steps, 2 runs (132 atoms): 5,365 to 68,691 s each on 32 vCPUs (Intel Xeon).", "search for the lowest product with the learned potential PET-MAD and D3(BJ) (132 atoms): 555 s on 16 vCPUs (Intel Xeon).", "relaxations with the learned potential PET-MAD and D3(BJ) (122 atoms): 240 s on 16 vCPUs (AMD EPYC).", "rev-vdW-DF2 single point in VASP, after a rough start in RPBE, 7 runs (105 to 132 atoms): 583 to 983 s each on 16 vCPUs (AMD EPYC, Intel Xeon).", "RPBE single point in VASP, after a rough start in RPBE, 7 runs (105 to 132 atoms): 395 to 539 s each on 16 vCPUs (AMD EPYC).", "HSE06-D3(BJ) single point in VASP, after a rough start in RPBE, 7 runs (105 to 132 atoms): 1,089 to 2,036 s each on 32 vCPUs (AMD EPYC, Intel Xeon).", "rev-vdW-DF2 single point of a molecule in VASP, after a rough start in RPBE, 2 runs (10 to 27 atoms): 59 to 1,287 s each on 8 vCPUs (AMD EPYC).", "RPBE single point of a molecule in VASP, after a rough start in RPBE, 2 runs (10 to 27 atoms): 37 to 327 s each on 8 vCPUs (AMD EPYC).", "HSE06-D3(BJ) single point of a molecule in VASP, after a rough start in RPBE, 2 runs (10 to 27 atoms): 42 to 145 s each on 8 vCPUs (AMD EPYC).", "r²SCAN+rVV10 force constants by finite differences in VASP, 6 runs (105 to 132 atoms): 5,288 to 16,950 s each on 32 vCPUs (AMD EPYC, Intel Xeon).", "r²SCAN+rVV10 force constants by finite differences in VASP, 2 runs (10 to 27 atoms): 859 to 3,846 s each on 8 vCPUs (AMD EPYC)."]}